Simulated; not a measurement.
{"formula": "SrTe2F11", "space_group": "Ibam", "property": "a calculation that gave no result", "of": {"calculation": "the electrons' response", "settings": {"functional": "hse06"}}, "method": {"name": "the electrons' response in HSE06, for the crystal as relaxed in r²SCAN", "program": "dft"}, "notes": ["The remaining notes are on the crystal's structure and ground state.", "r²SCAN can choose the wrong magnetic order, or give one to a crystal that really has none."], "caution": "The crystal's structure or ground state is in some doubt; see the notes after the results.", "structure": {"cell": {"a": 8.895, "b": 10.086, "c": 10.804}, "sites": [["Sr", "4a", 0, 0, 0.25], ["Te", "8j", 0.1592, 0.3229, 0], ["F", "4d", 0.5, 0, 0], ["F", "8j", 0.1704, 0.7137, 0], ["F", "16k", 0.0944, 0.1955, 0.1319], ["F", "16k", 0.2239, 0.0789, 0.3749]], "relaxed_in": "r²SCAN", "starting_structure": "a calculated one from the Alexandria database"}, "ground_state": {"method": "r²SCAN", "program": "dft", "energy_above_hull_meV_per_atom": 92, "magnetic_order": "antiferromagnetic"}, "notes_on_the_results": {"notes": ["It was stopped before it finished.", "The remaining notes are on the crystal's structure and ground state.", "Where a spin is spread over several atoms, as here, the gap in r²SCAN was typically about half of HSE06's in our tests.", "By the formula's charges, its Te has a partly filled s shell, so in the real crystal those ions may split into two valences, and have no moments. In our tests the lowest forms of BaBiO₃, SrBiO₃ and BiO₂ had two Bi sites and no moments."]}, "run_times": {"this_calculation": ["HSE06 single point (56 atoms, 12 k-points, spin-polarised): 2.3 min on 16 vCPUs (Intel Xeon).", "HSE06 DFPT permittivity and Born charges with their ground state, unfinished (56 atoms, 12 k-points, spin-polarised): 10 h on 32 vCPUs (Intel Xeon).", "Together these used 321 vCPU-hours."]}}